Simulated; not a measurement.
{"formula": "C5H8N2S", "space_group": "Cmcm", "property": "lattice thermal conductivity", "of": {"temperature_K": 300}, "method": {"name": "the phonons' Boltzmann equation by relaxation times, with three-phonon and isotope scattering, and wave-like tunnelling between branches, on forces from r²SCAN+rVV10", "program": "The DFT code and phono3py 4.13, with our own scripts for the force constants", "known_error": "In our tests near 300 K, some in PBEsol, crystals that were too anharmonic for this method or had imaginary modes came out at 0.3 to 4 times the measured value."}, "notes": ["Hydrogen's zero-point motion is large, and its effect on the force constants is left out. An element's sites are numbered in the order in which the structure lists them.", "Wavevectors q are in the reciprocal axes of the conventional cell.", "The remaining notes are on the crystal's structure and ground state.", "In a crystal of molecules, the gap in r²SCAN+rVV10 was typically 35 to 45% narrower than by G₀W₀ in our tests."], "caution": "Some of these results are doubtful; see the notes after them.", "structure": {"cell": {"a": 8.393, "b": 10.968, "c": 6.549}, "sites": [["C", "4c", 0, 0.1231, 0.25], ["C", "8g", 0.0807, 0.9277, 0.25], ["C", "8g", 0.2074, 0.5891, 0.25], ["H", "8g", 0.1323, 0.5083, 0.25], ["H", "8g", 0.1665, 0.8546, 0.25], ["H", "16h", 0.1825, 0.3564, 0.6138], ["N", "8g", 0.1289, 0.0481, 0.25], ["S", "4c", 0, 0.2767, 0.25]], "relaxed_in": "r²SCAN+rVV10", "starting_structure": "a measured one from the Crystallography Open Database"}, "values": {"conductivity_W_per_m_K": null}, "ground_state": {"method": "r²SCAN+rVV10", "program": "dft", "energy_above_hull_meV_per_atom": 170, "magnetic_order": "none"}, "notes_on_the_results": {"notes": ["The conductivity isn't settled, since the fitted force constants give imaginary phonons, among them one of 26i cm⁻¹ at Γ, moving the atoms mostly along c, with 57% of its kinetic energy on C (53% on C3), 31% on H (19% on H1 and 11% on H3) and 11% on N, so the crystal may be unstable at 0 K in this method, though the error from the fit or the k-points can be as large in a soft mode.", "With the imaginary modes simply left out, phono3py gives 3.4 W/(m K) at 300 K, as a mean over directions, with principal values from 1.8 to 4.5. That is by relaxation times and tunnelling, and without four-phonon scattering. It may be far off, and counts as no value. In our test in DFT, five real crystals with modes of up to 110i cm⁻¹ came out at 0.3 to 1.9 times their measured conductivities.", "Its harmonic spectrum, by frozen waves, leaves it unsettled whether any mode is imaginary. The lowest came out at 31i cm⁻¹ at q = (0, 2/3, 0).", "The remaining notes are on the crystal's structure and ground state.", "Its volume ends 7% smaller than in the measured structure from which it began. The calculation leaves out thermal and zero-point expansion."]}, "run_times": {"this_property": ["Drawing of randomly displaced supercells: 3 s on 4 vCPUs (AMD EPYC).", "r²SCAN+rVV10 single point, 50 runs: from 3 s (96 atoms, 4 k-points) to 25 s (160 atoms, 2×2×2 k-mesh) on 16 vCPUs, summing to 11 min.", "r²SCAN DFPT permittivity and Born charges with their ground state (32 atoms, 36 k-points, further k-points of its own for the field's response): 6 s on 16 vCPUs (AMD EPYC).", "phono3py, harmonic phonons, after a fit of force constants to given forces (32 atoms, 150 q-points): 1.7 min on 16 vCPUs (AMD EPYC).", "phono3py, phonon Boltzmann transport by relaxation times with three-phonon scattering, after a fit of force constants to given forces (32 atoms, 150 q-points): 3.5 min on 16 vCPUs (AMD EPYC).", "Together these used 4.3 vCPU-hours."]}}